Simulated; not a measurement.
{"material": "amorphous As₂₆Ge₂₀Se₅₄", "nominal_atomic_percent": {"As": 26.0, "Ge": 20.0, "Se": 54.0}, "how_its_cells_were_made": "A learned potential (a NEP) cooled 6 melts of about 100 atoms (starting temperature 1200 K) at 0.7 K/ps, under 0.3 GPa, and another, PET-MAD, annealed them. VASP, in r²SCAN+rVV10 without spin, then relaxed each glass's atoms and volume at 0 K. The melts were cooled under a load, which was chosen to bring six trial glasses near their measured densities. So fast a quench leaves more disorder than a real glass has, and the composition may really crystallise or unmix.", "cell": "Number 6 of 6. One cell's values scatter about the glass's.", "atoms_in_the_cell": {"As": 26, "Ge": 20, "Se": 54}, "structure": {"method": "A learned potential's quench, last relaxed in r²SCAN+rVV10 by our DFT code.", "cubic_cell_side_angstrom": 14.327, "positions_angstrom": {"As": [[10.1, 2.77, 5.29], [6.04, 5.86, 8.77], [2.46, 9.61, 5.01], [14.2, 10.26, 3.13], [4.78, 5.41, 13.69], [1.42, 11.65, 6.07], [9.82, 2.05, 7.65], [2.01, 7.05, 9.17], [0.72, 8.34, 7.41], [0.97, 10.67, 8.36], [2.74, 0.09, 10.83], [9.98, 13.88, 9.59], [12.91, 6.03, 9.5], [1.95, 3.35, 9.29], [4.3, 11.46, 12.23], [1.02, 1.63, 7.74], [12.2, 12.67, 4.35], [0.3, 2.53, 1.14], [0.31, 2.58, 13.01], [10.92, 12.19, 2.23], [7.37, 1.7, 8.05], [12.62, 10.74, 1.18], [12.47, 1.44, 1.85], [2.77, 13.63, 4.14], [3.27, 2.98, 5.36], [6.53, 10.36, 12.02]], "Ge": [[11.65, 9.99, 9.53], [14.25, 0.13, 13.23], [5.73, 3.07, 5.2], [12.04, 8.39, 1.61], [3.89, 10.42, 3.12], [8.91, 11.49, 5.31], [11.27, 1.39, 12.34], [11.63, 8.39, 12.31], [9.29, 2.68, 1.27], [9.2, 4.83, 6.29], [9.86, 11.75, 13.01], [6.22, 2.3, 14.12], [3.73, 8.74, 13.94], [12.54, 3.27, 5.88], [7.97, 1.4, 2.98], [6.15, 9.45, 5.49], [8.12, 8.32, 6.63], [10.45, 5.81, 0.23], [5.08, 3.34, 10.85], [0.4, 4.45, 3.87]], "Se": [[12.75, 7.08, 14.01], [12.49, 3.41, 12.28], [12.51, 13.8, 11.77], [13.96, 7.88, 2.98], [4.35, 3.47, 0.69], [3.27, 13.16, 6.47], [7.76, 13.73, 8.69], [13.09, 2.46, 8.07], [2.97, 6.63, 0.35], [10.61, 0.81, 0.26], [13.14, 9.95, 11.51], [7.09, 4.57, 10.45], [9.69, 10.04, 7.04], [6.64, 0.46, 1.13], [9.62, 6.93, 5.39], [1.88, 13.25, 12.79], [7.41, 12.12, 13.33], [2.73, 4.93, 4.09], [10.0, 4.34, 8.47], [6.41, 0.95, 5.98], [0.81, 14.19, 9.37], [9.23, 1.25, 11.23], [6.94, 3.68, 3.31], [13.14, 5.51, 5.28], [2.9, 9.49, 11.86], [3.66, 1.47, 3.5], [6.62, 11.76, 5.86], [9.59, 9.23, 13.09], [12.62, 10.38, 4.93], [5.66, 1.37, 12.0], [10.0, 7.41, 2.07], [7.69, 7.6, 8.88], [1.71, 5.12, 7.71], [13.8, 13.77, 1.16], [13.07, 11.56, 8.26], [8.1, 3.78, 13.82], [3.45, 4.79, 11.73], [2.6, 10.21, 1.11], [5.82, 9.0, 3.18], [14.16, 2.18, 4.42], [4.61, 12.68, 2.95], [10.99, 6.62, 10.82], [4.13, 12.53, 10.09], [4.2, 2.59, 8.77], [6.08, 8.76, 13.84], [0.05, 4.86, 1.56], [0.44, 6.65, 10.91], [9.1, 10.82, 3.04], [9.64, 11.68, 10.47], [6.73, 4.97, 6.5], [10.37, 13.33, 5.72], [12.78, 7.96, 8.0], [4.14, 9.0, 6.66], [11.05, 4.07, 2.0]]}}, "density": {"method": "The volume that VASP's r²SCAN+rVV10 gave after the learned potential's quench.", "known_error": "It was about 4% under the measured density in 32 chalcogenide glasses and films.", "g_per_cm3": 4.33}, "thermal_conductivity": {"method": "Calculated by the harmonic theory of Allen and Feldman, in r²SCAN+rVV10 without spin, by our plane-wave PAW DFT code. That relaxed the cell's atoms again at its volume, to 0.003 eV/Å, and found its force constants by perturbation theory, at 300 eV and Γ. They were interpolated to 4×4×4 wavevectors, with the long-ranged forces of the Born charges. A mode's diffusivity sums its couplings to the others by the heat flux, and we gave that sum's delta function a Gaussian's standard deviation of 0.41 meV, which is four spacings of the lower half of the modes. The modes have Bose–Einstein statistics, and the structure is frozen at every temperature. Anharmonicity, the long free paths of sound waves, any electrons' heat and a film's interfaces are left out.", "known_error": "It usually reads low, and it failed its check on changes. For about 35 chalcogenide glasses and films at room temperature, it gave a median of about 0.75 of the measured value, and 0.6 to 1.15 for eight in ten. Most bulk selenides read about 0.7, as did Ge₂Sb₂Te₅, the best-measured film, while one laboratory's films and two Te-rich glasses mostly read high. It followed the changes among bulk Ge–Ga–Se glasses, but among like tellurides it did worse than assuming none. Other temperatures are unchecked, and many such glasses soften or crystallise below 600 K.", "at_300_k_w_per_m_k": 0.143, "along_x_y_and_z_at_300_k_w_per_m_k": [0.147, 0.138, 0.145], "by_temperature_w_per_m_k": {"100 K": 0.127, "150 K": 0.136, "200 K": 0.14, "250 K": 0.142, "300 K": 0.143, "400 K": 0.145, "500 K": 0.145, "600 K": 0.146}}, "dielectric_response": {"method": "Perturbation theory in r²SCAN+rVV10 by our DFT code, on one shifted k-point, with the ions' part from the harmonic modes at Γ. One soft mode can dominate that part in a cell.", "known_error": "These weren't checked against measurements, and defect levels in a quenched cell's gap can inflate them. In 99 chalcogenide cells the electronic constant was a median 6% above that of a method in VASP, and the static one 9%. In this cell, the program warned that the k-points may be too few for this response.", "electronic_dielectric_constant": 7.84, "static_dielectric_constant": 10.7, "mean_born_charges_e": {"As": 1.03, "Ge": 2.25, "Se": -1.33}}, "run_times": ["r²SCAN+rVV10 relaxation, perturbation theory with a field and Allen–Feldman sums in our DFT code (100 atoms): 990 s on 16 vCPUs (AMD EPYC)."]}